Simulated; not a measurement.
{"formula": "Zr3Ti2Ga3", "space_group": "P6_3/mcm", "property": "phonon-limited electrical resistivity", "method": {"name": "An attempt at harmonic phonons and their coupling to each spin's electrons by linear response in PBEsol, without spin–orbit coupling", "program": "dft", "known_error": "It leaves out magnons and disorder of the spins, and in our tests it gave 0.24 to 0.79 times the measured resistivities of seven magnets that are ordered at 300 K, and Fe's current a polarisation of 21%, against 77% measured in a film (arXiv:2412.20531)."}, "notes": ["It's in PBEsol since the DFT code's linear response in r²SCAN doesn't take magnets.", "The remaining notes are on the crystal's structure and ground state.", "r²SCAN can give a metal moments that are too large, or that the real one lacks, and can choose the wrong order."], "caution": "The crystal's structure or ground state is in some doubt; see the notes after the results.", "structure": {"cell": {"a": 7.928, "c": 5.491}, "sites": [["Zr", "6g", 0.2443, 0, 0.25], ["Ti", "4d", "1/3", "2/3", 0], ["Ga", "6g", 0.5999, 0, 0.25]], "relaxed_in": "r²SCAN", "starting_structure": "a measured one from the Crystallography Open Database"}, "values": {"resistivity_300K_microohm_cm": null}, "ground_state": {"method": "r²SCAN", "program": "dft", "energy_above_hull_meV_per_atom": 0, "magnetic_order": "ferromagnetic", "kind_of_order_is_decided_in_this_method": false}, "notes_on_the_results": {"notes": ["No value is given. PBEsol loses its moments, so the response would be of another state than the ground state's. Either state may be the real one.", "The remaining notes are on the crystal's structure and ground state.", "The magnetic order is undecided, since the lowest states are too close to rank with confidence."]}, "run_times": {"this_property": ["PBEsol single point, 2 runs (16 atoms): 12 s (45 k-points, spin-polarised) and 19 s (441 k-points) on 4 vCPUs (AMD EPYC).", "PBEsol single point (16 atoms, 441 k-points, spin-polarised): 22 s on 16 vCPUs (AMD EPYC).", "PBEsol relaxation (16 atoms, 175 k-points, spin-polarised, 6 steps): 19 s on 16 vCPUs (AMD EPYC).", "Together these used 13 vCPU-minutes."]}}